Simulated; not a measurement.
{"formula": "TaCrSi2", "space_group": "Pbam", "property": "magnetic ground state among collinear orders", "method": {"name": "r²SCAN", "program": "dft", "known_error": "On metals of V to Ni other than oxides and halides in our tests, it told rightly whether a magnet has a net moment or is an antiferromagnet in 82 of 96, made strong magnets' net moments 14% too large on average, and gave moments to 13 of 22 that have no magnetic order. Its competing phases and elements may have used any of our builds. Put on one zero, their energies agreed within 0.13 meV per atom in nine of ten, but about one magnetic run in fifty ended in another state."}, "notes": ["The moments are spins alone, and a site's is that within a sphere whose radius is about 0.4 of its atom's shortest bond.", "A label such as Cr1 counts that element's sites, in the structure's order.", "The values with spin–orbit coupling rest on a further run, with no atom moved and the spins started along c. All the others leave it out.", "r²SCAN puts the magnetic metals Cr, Fe and Co too low in energy beside many of their compounds, so one that has been made can seem unstable, most of all where that element is among its competing phases.", "Plain r²SCAN's moments in the antiferromagnetic metals that we tested were about right where the measured ones are large, but 1 to 2 μB too high where those are about 2 μB or less. Plain r²SCAN also gives moments, small or large, to many metals that have no magnetic order."], "caution": "Some of these results are doubtful; see the notes after them.", "values": {"magnetic_order": "antiferromagnetic", "kind_of_order_is_decided_in_this_method": true, "net_moment_μB_per_formula_unit": 0.0, "site_moments_μB": {"Cr1": [1.33, -1.33], "Cr2": [0.96, -0.96]}, "with_spin_orbit": {"sizes_of_spin_moments_μB": {"Cr": {"from": 0.95, "to": 1.33}}}, "without_it_on_the_same_k_points": {"sizes_of_spin_moments_μB": {"Cr": {"from": 0.97, "to": 1.34}}}, "list_of_orders": [{"order": "spins opposed in all of the Cr1–Cr2 pairs at 2.47 Å, all of the Cr1–Cr1 pairs at 3.83 Å, all of the Cr2–Cr2 pairs at 3.88 Å, none at 3.92 Å and none of the Cr1–Cr2 pairs at 4.39 Å (0.7 to 1.2 μB on Cr)", "energy_meV_per_magnetic_atom": -0.3}, {"order": "spins opposed in all of the Cr1–Cr2 pairs at 2.47 Å, none of the Cr1–Cr1 pairs at 3.83 Å, none of the Cr2–Cr2 pairs at 3.88 Å, none at 3.92 Å and all of the Cr1–Cr2 pairs at 4.39 Å (0.5 to 1.4 μB on Cr)", "energy_meV_per_magnetic_atom": 0}, {"order": "the ground state's order (spins opposed in all of the Cr1–Cr2 pairs at 2.47 Å, all of the Cr1–Cr1 pairs at 3.83 Å, all of the Cr2–Cr2 pairs at 3.88 Å, none at 3.92 Å and all of the Cr1–Cr2 pairs at 4.39 Å)", "energy_meV_per_magnetic_atom": 0.1}]}, "structure": {"cell": {"a": 8.808, "b": 9.504, "c": 7.803}, "sites": [["Ta", "4g", 0.171, 0.1797, 0], ["Ta", "8i", 0.1701, 0.4551, 0.239], ["Cr", "4e", 0, 0, 0.2455], ["Cr", "8i", 0.0809, 0.7519, 0.2506], ["Si", "4g", 0.0378, 0.6219, 0], ["Si", "4g", 0.1261, 0.8951, 0], ["Si", "4h", 0.035, 0.622, 0.5], ["Si", "4h", 0.129, 0.9064, 0.5], ["Si", "8i", 0.172, 0.1833, 0.3489]], "relaxed_in": "r²SCAN", "starting_structure": "a calculated one from the Alexandria database"}, "ground_state": {"method": "r²SCAN", "program": "dft", "energy_above_hull_meV_per_atom": 59}, "notes_on_the_results": {"notes": ["By their coarse meshes of k-points, the list's energies can be several meV off.", "Spins are opposed in all of the Cr1–Cr2 pairs at 2.46 Å.", "This is the lowest state found from 68 collinear starts. The list's distances and energies, per Cr, are from rougher runs with fewer k-points, on the structure relaxed from parallel spins. With the two compared states relaxed and with the full k-points, this state lies 4.6 meV per Cr below the state whose large Cr spins are parallel. The order that is lowest in the list ends 1.2 meV per Cr above this one. The list leaves out further states, from +4.7 up."]}}